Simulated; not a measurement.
{"formula": "C11H11FN2O", "space_group": "P2_1", "property": "effective masses", "method": {"name": "r²SCAN+rVV10 without spin–orbit coupling or phonons, as the bare bands' conductivity masses, averaged over each edge's carriers at 300 K", "program": "The DFT code and BoltzTraP2 26.3.1"}, "notes": ["A carrier's mass is the harmonic mean over directions.", "The distance to the next band is the least at one k-point, among the states within 0.1 eV of the edge.", "Values are capped at 50 mₑ. A heavier mass is only rough, and the interpolation's noise can make it far too light.", "Coordinates of k are in the reciprocal axes of the conventional cell.", "The remaining notes are on the crystal's structure and ground state.", "In a crystal of molecules, the gap in r²SCAN+rVV10 was typically 35 to 45% narrower than by G₀W₀ in our tests."], "structure": {"cell": {"a": 6.952, "b": 5.307, "c": 12.545, "beta": 95.45}, "sites": [["C", "2a", 0.0143, 0, 0.3737], ["C", "2a", 0.0238, 0.671, 0.7098], ["C", "2a", 0.0864, 0.39, 0.2886], ["C", "2a", 0.1606, 0.0436, 0.4549], ["C", "2a", 0.1876, 0.6192, 0.7948], ["C", "2a", 0.2166, 0.0215, 0.0684], ["C", "2a", 0.2343, 0.4365, 0.3688], ["C", "2a", 0.2675, 0.2621, 0.4503], ["C", "2a", 0.347, 0.9871, 0.1559], ["C", "2a", 0.3724, 0.7412, 0.7601], ["C", "2a", 0.4005, 0.3487, 0.0794], ["H", "2a", 0.056, 0.5267, 0.2248], ["H", "2a", 0.0695, 0.3284, 0.6262], ["H", "2a", 0.0985, 0.901, 0.0382], ["H", "2a", 0.155, 0.7066, 0.8704], ["H", "2a", 0.1906, 0.9115, 0.5203], ["H", "2a", 0.2208, 0.3203, 0.8869], ["H", "2a", 0.3218, 0.6052, 0.37], ["H", "2a", 0.3668, 0.8389, 0.2145], ["H", "2a", 0.352, 0.9445, 0.7505], ["H", "2a", 0.4043, 0.6597, 0.6838], ["H", "2a", 0.4677, 0.5276, 0.0654], ["O", "2a", 0.2169, 0.3578, 0.8089], ["N", "2a", 0.2512, 0.2488, 0.021], ["N", "2a", 0.4628, 0.1967, 0.1621], ["F", "2a", 0.4086, 0.3102, 0.53]], "relaxed_in": "r²SCAN+rVV10", "starting_structure": "a measured one from the Crystallography Open Database"}, "values": {"electron_mass_mₑ": 3.8, "electron_masses_by_direction_mₑ": {"along b": 1.3, "at 2° from the normal to the bc plane": "over 50", "at 2° from c": "over 50"}, "electron_density_of_states_mass_mₑ": 6.7, "effective_density_of_conduction_states_at_300_K_per_cm3": 4.4e+20, "conduction_bottom_at": "Γ", "distance_to_the_next_conduction_band_eV": 0.12, "hole_mass_mₑ": 8.0, "hole_masses_by_direction_mₑ": {"along b": 4.6, "at 2° from a": 7.0, "at 2° from the normal to the ab plane": "over 50"}, "hole_density_of_states_mass_mₑ": 9.2, "effective_density_of_valence_states_at_300_K_per_cm3": 7e+20, "valence_top_at": "near k = (0, 0.31, 0)", "distance_to_the_next_valence_band_eV": 0.0}, "ground_state": {"method": "r²SCAN+rVV10", "program": "dft", "energy_above_hull_meV_per_atom": 243, "magnetic_order": "none"}, "notes_on_the_results": {"notes": ["Electrons, whose edge lies at Γ: 1.28 mₑ along b, 87 at 2° from the normal to the bc plane and 680 at 2° from c, with a harmonic mean of 3.78. Their density-of-states mass, with all bands and valleys, is 6.71 mₑ. At the edge's own wavevector, the next band lies 0.17 eV higher. Among the states within 0.1 eV of the edge, that vertical distance falls to about 0.12 eV.", "Holes, whose edge lies at a point near k = (0, 0.31, 0): 4.57 mₑ along b, 7.00 at 2° from a and 76 at 2° from the normal to the ab plane, with a harmonic mean of 8.00. Their density-of-states mass, with all bands and valleys, is 9.16 mₑ. At the edge's own wavevector, the next band lies 0.23 eV lower. Among the states within 0.1 eV of the edge, that vertical distance falls to zero.", "The remaining notes are on the crystal's structure and ground state.", "Its volume ends 8% smaller than in the measured structure from which it began. The calculation leaves out thermal and zero-point expansion."], "on_the_method": {"known_error": "We have no test on crystals of molecules or on bands as narrow as its electrons' and holes', whose masses depend strongly on the functional, and whose real carriers often hop as small polarons."}}, "run_times": {"this_property": ["r²SCAN+rVV10 single point with band energies, 7 runs (52 atoms, 24 k-points): from 10 s (bands at 2 k-points) to 82 s (bands at 320 k-points) on 16 vCPUs (AMD EPYC), summing to 5.0 min.", "BoltzTraP2, band interpolation and Boltzmann transport (52 atoms, 6 bands, 596 irreducible k-points): 13 s on 4 vCPUs (AMD EPYC).", "Together these used 81 vCPU-minutes."]}}